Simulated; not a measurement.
{"formula": "MgAu4ZnAl2", "space_group": "R-3m", "property": "optical response and colour of a metal", "method": {"name": "r²SCAN", "program": "dft", "known_error": "In our tests on 21 metals, its reflectance near 633 nm missed the measured one by 4 percentage points in the median, but by 19 to 28 in copper, TiN and AuAl₂, and in an earlier test by 38 in VN."}, "notes": ["The spectrum is that of independent particles, without local fields or spin–orbit coupling. The free electrons' damping isn't calculated, but taken as 0.1 eV. The transitions between bands are smeared by 0.1 eV, and their lifetimes, which would smooth peaks and dips, are left out.", "A reflectance is a flat surface's at normal incidence, and the colour is that of its mirror reflection in daylight. They and ε are means over polarisations. The film is free-standing and has that mean ε, and the sunlight is AM1.5G. The sphere is far smaller than the wavelength, and a value for a range is a mean over photon energy.", "r²SCAN puts the filled d bands of Au too high, so any transitions from them begin too low, in a true metal by some tenths of an eV.", "The lowest plasmon is taken as the first energy at which ε₁ rises through zero with an ε₂ under 2, or under 5 if that zero is sharp. The strongest peak of energy loss can lie far higher. Over 8 eV ε₁ often grazes zero, so the plasmon can be many eV wide, and another zero could have counted. Its energy hasn't been tested against measurement."], "structure": {"cell": {"a": 4.51, "c": 22.135}, "sites": [["Mg", "3a", 0, 0, 0], ["Au", "6c", 0, 0, 0.1268], ["Au", "6c", 0, 0, 0.3778], ["Zn", "3b", 0, 0, 0.5], ["Al", "6c", 0, 0, 0.2513]], "relaxed_in": "r²SCAN", "starting_structure": "a calculated one from the Alexandria database"}, "values": {"unscreened_plasma_energy_of_free_electrons_eV": 8.07, "least_unscreened_plasma_energy_over_polarisations_eV": 8.01, "polarisation_of_plasmon_and_onset": "none, as they are those of the mean ε", "lowest_plasmon_eV": 12.1, "interband_onset_eV": null, "reflectance_percent": {"450 nm": 82, "550 nm": 77, "633 nm": 76, "650 nm": 76}, "permittivity_at_633_nm": {"ε1": -22, "ε2": 25}, "interband_ε2": {"0.5 eV": 57, "0.75 eV": 24, "1 eV": 21, "1.25 eV": 27, "1.5 eV": 34, "2 eV": 24, "3 eV": 5.8, "5 eV": 2.7}, "plasmonic_quality_−ε1/ε2_at_633_nm": 0.87, "colour_CIELAB": {"L*": 91, "a*": 0, "b*": -3, "C*": 3}, "sunlight_absorbed_by_an_opaque_piece_percent": 19, "daylight_through_a_10_nm_film_percent": 15, "width_of_hyperbolic_range_eV": 0.0, "absorption_of_a_small_sphere_in_water_um2_per_um3": {"400 to 700 nm": 8.2, "700 to 1350 nm": 2.7}, "mean_interband_ε2_from_800_to_2500_nm": 28}, "ground_state": {"method": "r²SCAN", "program": "dft", "energy_above_hull_meV_per_atom": 60, "magnetic_order": "none"}, "notes_on_the_results": {"notes": ["The free electrons' plasma energy is 8.07 eV (8.0 across c and 8.2 along c). The mean ε₁ first rises through zero at 7.12 eV, but with an ε₂ of 3.4 that is too damped to count as a plasmon. With such a loss a zero counts only if its width is under a fifth of its energy, and this one's width is more than that energy. The lowest zero that is sharp, or has little loss, is the plasmon at 12.10 eV.", "Up to 8 eV, the mean ε₂ of the transitions between bands has a local peak of 34 at 1.5 eV. It is already over 1 at 0.3 eV, the lowest energy that is looked at, so no onset is given. A clear window, in which it stays under 1 just above the plasmon, is looked for only where the plasmon lies under 5 eV.", "Between 0.5 and 5 eV, a small sphere of it in water absorbs with its most prominent peak at 4.37 eV, where its cross-section for each volume is 168 μm² per μm³ and ε is −3.4 + 2.7i. The sphere's plasmon needs ε₁ near −3.5 and a small ε₂.", "From 6.67 eV to 6.83 eV, ε₁ is negative for one polarisation and positive for another. But to count as hyperbolic it has to be larger in size than ε₂ in both, and no such range is 0.05 eV wide. Within that stretch it comes nearest at 6.76 eV, where ε is −0.07 + 3.6i across c and 0.01 + 3.5i along c."]}, "run_times": {"this_property": ["r²SCAN single point with independent-particle optics (8 atoms, 500 k-points, 93 bands, k·p interpolation between the k-points): 50 s on 4 vCPUs (AMD EPYC)."]}}